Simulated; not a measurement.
{"formula": "C", "space_group": "Fd-3m", "property": "the elastic constants, and the bulk, shear and Young's moduli", "method": {"name": "small strains, starting from the crystal as relaxed in optB86b-vdW", "program": "VASP 6.6.1", "run_in": "optB86b-vdW", "as_run": ["VASP strained the relaxed crystal, in optB86b-vdW."], "in_general": "The cell is strained slightly along each independent direction, its atoms are relaxed, and the elastic constants are read from the stresses, in the ground state's own method and magnetic order. The moduli are Hill's means for a dense polycrystal at 0 K. They say how a perfect crystal gives at first, and nothing of when it yields or breaks. Our DFT code, VASP or ABINIT gives the forces and stresses, and our own scripts fit the constants to them. Outside our DFT code they also relax the atoms, and they correct VASP's stress for its cutoff."}, "notes": ["VASP strained the relaxed crystal, in optB86b-vdW."], "structure": {"origin_choice": 2, "cell": {"a": 3.568}, "sites": [["C", "8a", 0.125, 0.125, 0.125]], "relaxed_in": "optB86b-vdW", "starting_structure": "a measured one from the Crystallography Open Database"}, "values": {"bulk_modulus_in_GPa": 437, "shear_modulus_in_GPa": 519, "Young's_modulus_in_GPa": 1115}, "notes_on_the_results": {"notes": ["Elastic constants in GPa (atoms relaxed under strains of about 1%): C₁₁ = 1052, C₁₂ = 129, C₄₄ = 561.", "A polycrystal, by Hill's mean: bulk modulus 437 GPa, shear modulus 519 GPa, Young's modulus 1115 GPa, Poisson's ratio 0.07."]}, "run_times": {"this_calculation": ["The learned potential PET-OMat, finite-difference Hessian to precondition DFT's relaxation, 2 runs (2 atoms): 8 to 9 s each on 4 vCPUs (AMD EPYC).", "VASP, optB86b-vdW relaxation in a fixed cell for the elastic constants, 2 runs (2 atoms, 12×12×12 k-mesh): 14 s (2 steps) and 16 s (3 steps) on 16 vCPUs (AMD EPYC).", "Together these used 9.1 vCPU-minutes."]}}